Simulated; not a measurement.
{"series": "Ions by the loss of dmp from MMe3(dmp), in the gas", "what_changes": "the central atom, M", "about": "These values are gathered from the members' own records, and the series may have further members that aren't given here. A pair of members is compared in the methods that have both. The methods disagree on it if two put it in opposite orders, each by more than any stated margin, and it's otherwise too close to tell if one is within that margin. Signs are counted likewise. A percentage is null where the mean size is within the margin. Agreement between methods doesn't show that they're right.", "quantities": [{"quantity": "the threshold at 0 K of dissociative attachment, with the electron on what is lost, in eV", "methods_and_checks": ["A threshold is the least energy that an electron has to bring for the parts at rest, with no barrier or resonance calculated, and a negative one means that the step gives out energy. Single points in PySCF, in a triple-zeta basis with diffuse functions (quadruple zeta for CCSD(T)), on ωB97X-D3(BJ) structures, with a shared spin–orbit shift and, unless the value is vertical, zero-point energy. A member may never have been made. Each ion has the lowest form that any start reached. Other isomers weren't searched for, and may lie lower. Thresholds of attachment aren't checked against measurements."], "members": [{"member": "e⁻ + SiMe3(dmp) → SiMe3 + dmp⁻", "ωB97M-V": 3.86, "PBE0-D3(BJ)": 3.75, "r²SCAN-D4": 3.59, "B2GP-PLYP-D3(BJ)": 3.81}, {"member": "e⁻ + GeMe3(dmp) → GeMe3 + dmp⁻", "ωB97M-V": 3.3, "PBE0-D3(BJ)": 3.31, "r²SCAN-D4": 3.16, "B2GP-PLYP-D3(BJ)": 3.39}, {"member": "e⁻ + SnMe3(dmp) → SnMe3 + dmp⁻", "ωB97M-V": 2.91, "PBE0-D3(BJ)": 2.91, "r²SCAN-D4": 2.73, "B2GP-PLYP-D3(BJ)": 2.98}], "agreement": {"margin": 0.05, "all methods": {"on_each_member's_sign": {"agree": 3, "disagree": 0}, "on_each_pair's_order": {"agree": 3, "disagree": 0}}, "PBE0-D3(BJ) against ωB97M-V": {"on_each_member's_sign": {"agree": 3, "disagree": 0}, "on_each_pair's_order": {"agree": 3, "disagree": 0}, "mean_difference": -0.0333, "mean_absolute_difference_as_percent_of_the_mean_size": 1.2, "mean_absolute_difference_in_changes_between_members_as_percent_of_their_mean_size": 12.6}, "r²SCAN-D4 against ωB97M-V": {"on_each_member's_sign": {"agree": 3, "disagree": 0}, "on_each_pair's_order": {"agree": 3, "disagree": 0}, "mean_difference": -0.197, "mean_absolute_difference_as_percent_of_the_mean_size": 5.9, "mean_absolute_difference_in_changes_between_members_as_percent_of_their_mean_size": 13.7}, "B2GP-PLYP-D3(BJ) against ωB97M-V": {"on_each_member's_sign": {"agree": 3, "disagree": 0}, "on_each_pair's_order": {"agree": 3, "disagree": 0}, "mean_difference": 0.0367, "mean_absolute_difference_as_percent_of_the_mean_size": 2.1, "mean_absolute_difference_in_changes_between_members_as_percent_of_their_mean_size": 14.7}}}, {"quantity": "the threshold at 0 K of dissociative ionisation, in eV", "methods_and_checks": ["A threshold is the least energy that an electron has to bring for the parts at rest, with no barrier or resonance calculated, and a negative one means that the step gives out energy. Single points in PySCF, in a triple-zeta basis with diffuse functions (quadruple zeta for CCSD(T)), on ωB97X-D3(BJ) structures, with a shared spin–orbit shift and, unless the value is vertical, zero-point energy. A member may never have been made. Each ion has the lowest form that any start reached. Other isomers weren't searched for, and may lie lower. The check that follows covers only the members that are marked as within it. On 16 measured thresholds of dissociative ionisation (of halomethanes, three hydrides and three carbonyls), ωB97M-V is off by a mean of 0.25 eV (2.1%), which passes the limit of 3% that was set beforehand, as do its trends."], "members": [{"member": "e⁻ + SiMe3(dmp) → SiMe3⁺ + dmp + 2 e⁻", "ωB97M-V": 9.95, "PBE0-D3(BJ)": 9.87, "r²SCAN-D4": 9.76, "B2GP-PLYP-D3(BJ)": 9.92}, {"member": "e⁻ + GeMe3(dmp) → GeMe3⁺ + dmp + 2 e⁻", "ωB97M-V": 9.57, "PBE0-D3(BJ)": 9.46, "r²SCAN-D4": 9.39, "B2GP-PLYP-D3(BJ)": 9.58}, {"member": "e⁻ + SnMe3(dmp) → SnMe3⁺ + dmp + 2 e⁻", "ωB97M-V": 9.25, "PBE0-D3(BJ)": 9.09, "r²SCAN-D4": 9.0, "B2GP-PLYP-D3(BJ)": 9.22}], "agreement": {"margin": 0.05, "all methods": {"on_each_member's_sign": {"agree": 3, "disagree": 0}, "on_each_pair's_order": {"agree": 3, "disagree": 0}}, "PBE0-D3(BJ) against ωB97M-V": {"on_each_member's_sign": {"agree": 3, "disagree": 0}, "on_each_pair's_order": {"agree": 3, "disagree": 0}, "mean_difference": -0.117, "mean_absolute_difference_as_percent_of_the_mean_size": 1.2, "mean_absolute_difference_in_changes_between_members_as_percent_of_their_mean_size": 11.4}, "r²SCAN-D4 against ωB97M-V": {"on_each_member's_sign": {"agree": 3, "disagree": 0}, "on_each_pair's_order": {"agree": 3, "disagree": 0}, "mean_difference": -0.207, "mean_absolute_difference_as_percent_of_the_mean_size": 2.2, "mean_absolute_difference_in_changes_between_members_as_percent_of_their_mean_size": 10.0}, "B2GP-PLYP-D3(BJ) against ωB97M-V": {"on_each_member's_sign": {"agree": 3, "disagree": 0}, "on_each_pair's_order": {"agree": 3, "disagree": 0}, "mean_difference": -0.0167, "mean_absolute_difference_as_percent_of_the_mean_size": 0.2, "mean_absolute_difference_in_changes_between_members_as_percent_of_their_mean_size": 5.7}}}, {"quantity": "the threshold at 0 K of dissociative attachment, with the electron on what remains, in eV", "methods_and_checks": ["A threshold is the least energy that an electron has to bring for the parts at rest, with no barrier or resonance calculated, and a negative one means that the step gives out energy. Single points in PySCF, in a triple-zeta basis with diffuse functions (quadruple zeta for CCSD(T)), on ωB97X-D3(BJ) structures, with a shared spin–orbit shift and, unless the value is vertical, zero-point energy. A member may never have been made. Each ion has the lowest form that any start reached. Other isomers weren't searched for, and may lie lower. Thresholds of attachment aren't checked against measurements."], "members": [{"member": "e⁻ + SiMe3(dmp) → SiMe3⁻ + dmp", "ωB97M-V": 2.98, "PBE0-D3(BJ)": 2.92, "r²SCAN-D4": 2.78, "B2GP-PLYP-D3(BJ)": 2.98}, {"member": "e⁻ + GeMe3(dmp) → GeMe3⁻ + dmp", "ωB97M-V": 2.12, "PBE0-D3(BJ)": 2.1, "r²SCAN-D4": 1.9, "B2GP-PLYP-D3(BJ)": 2.17}, {"member": "e⁻ + SnMe3(dmp) → SnMe3⁻ + dmp", "ωB97M-V": 1.39, "PBE0-D3(BJ)": 1.32, "r²SCAN-D4": 1.09, "B2GP-PLYP-D3(BJ)": 1.36}], "agreement": {"margin": 0.05, "all methods": {"on_each_member's_sign": {"agree": 3, "disagree": 0}, "on_each_pair's_order": {"agree": 3, "disagree": 0}}, "PBE0-D3(BJ) against ωB97M-V": {"on_each_member's_sign": {"agree": 3, "disagree": 0}, "on_each_pair's_order": {"agree": 3, "disagree": 0}, "mean_difference": -0.05, "mean_absolute_difference_as_percent_of_the_mean_size": 2.3, "mean_absolute_difference_in_changes_between_members_as_percent_of_their_mean_size": 3.1}, "r²SCAN-D4 against ωB97M-V": {"on_each_member's_sign": {"agree": 3, "disagree": 0}, "on_each_pair's_order": {"agree": 3, "disagree": 0}, "mean_difference": -0.24, "mean_absolute_difference_as_percent_of_the_mean_size": 11.1, "mean_absolute_difference_in_changes_between_members_as_percent_of_their_mean_size": 6.3}, "B2GP-PLYP-D3(BJ) against ωB97M-V": {"on_each_member's_sign": {"agree": 3, "disagree": 0}, "on_each_pair's_order": {"agree": 3, "disagree": 0}, "mean_difference": 0.00667, "mean_absolute_difference_as_percent_of_the_mean_size": 1.2, "mean_absolute_difference_in_changes_between_members_as_percent_of_their_mean_size": 5.0}}}]}